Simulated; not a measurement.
{"formula": "Ag4ZnF7", "space_group": "C2/m", "property": "phonon spectrum", "method": {"name": "harmonic phonons by finite displacements in r²SCAN", "program": "Our DFT code for the forces and phonopy 4.13 for the interpolation, with our own scripts for the force constants and sums", "known_error": "In our tests of r²SCAN, 11 of 136 crystals with a measured structure had an imaginary mode, and in 7 crystals whose lowest mode was at 20i to 73i cm⁻¹, VASP's lay within 9 cm⁻¹ of it."}, "notes": ["The force constants are from frozen waves at 6 distinct wavevectors, on a superlattice that is at least 7 Å across.", "The electrons are smeared by 0.15 eV, which weakens any anomaly that comes from the Fermi surface.", "The zone's boundary is listed only where a wave doubles the cell.", "The k-points can move a metal's low modes far: in our tests a denser mesh raised one by half in one metal, and made a large imaginary one real in another.", "The spectrum is that of this magnetic state, and weak moments that the real metal lacks could hide an instability.", "The dispersion's lines are in the reciprocal axes of the conventional cell, and run from Γ up to the wave that doubles the primitive cell. A point with * is interpolated, which is least sure for the lowest branches, and can make a real mode imaginary. On a superlattice under 10 Å across, a low mode with * can be off by half or more, as one was in our test of HfVGe.", "A negative frequency is an imaginary one.", "Wavevectors q are in the reciprocal axes of the conventional cell.", "The remaining notes are on the crystal's structure and ground state.", "Without a U, r²SCAN can turn an insulating oxide or halide with moments into a metal.", "r²SCAN can give a metal moments that are too large, or that the real one lacks, and can choose the wrong order."], "caution": "Some of these results are doubtful; see the notes after them.", "structure": {"cell": {"a": 16.028, "b": 3.807, "c": 5.441, "beta": 105.18}, "sites": [["Ag", "4i", 0.3088, 0, 0.8334], ["Ag", "4i", 0.4113, 0, 0.3988], ["Zn", "2a", 0, 0, 0], ["F", "2b", 0, 0.5, 0], ["F", "4i", 0.0701, 0, 0.3663], ["F", "4i", 0.1183, 0, -0.0924], ["F", "4i", 0.2636, 0, 0.3033]], "relaxed_in": "r²SCAN", "starting_structure": "a calculated one from the Alexandria database"}, "values": {"has_imaginary_modes": true, "most_imaginary_frequency_cm-1": -83, "most_imaginary_at": "q = (1/2, 1/2, 1/2)", "highest_frequency_cm-1": 614, "optical_frequencies_at_gamma_cm-1": [-15, 41, 45, 51, 54, 61, 63, 67, 78, 95, 102, 106, 106, 113, 121, 126, 132, 154, 161, 183, 201, 205, 249, 250, 250, 258, 273, 279, 287, 304, 368, 381, 614], "frequencies_at_zone_boundary_cm-1": {"q = (1/2, 1/2, 1/2)": [-83, -40, -38, 34, 41, 50, 58, 69, 70, 85, 88, 100, 101, 105, 107, 145, 147, 169, 170, 174, 176, 194, 200, 206, 244, 245, 261, 280, 286, 292, 305, 308, 318, 322, 359, 580], "q = (1/2, 1/2, 0)": [-81, -48, -41, 43, 46, 49, 55, 58, 67, 72, 78, 101, 101, 108, 118, 131, 137, 143, 169, 170, 177, 180, 199, 209, 237, 248, 253, 273, 290, 291, 303, 306, 323, 328, 375, 582], "q = (1, 0, 0)": [-20, 4, 7, 31, 35, 45, 51, 53, 60, 64, 69, 74, 90, 96, 98, 100, 115, 131, 134, 147, 147, 158, 181, 198, 206, 234, 249, 254, 265, 266, 274, 290, 304, 368, 381, 614], "q = (1, 0, 1/2)": [-12, 7, 32, 40, 40, 49, 52, 55, 57, 59, 65, 76, 81, 86, 92, 121, 121, 124, 134, 153, 158, 173, 182, 193, 204, 236, 244, 265, 266, 276, 277, 279, 306, 363, 378, 614], "q = (0, 0, 1/2)": [10, 31, 31, 42, 44, 51, 53, 57, 59, 65, 70, 79, 81, 92, 107, 108, 110, 120, 123, 152, 159, 169, 188, 190, 207, 239, 246, 257, 265, 269, 279, 282, 306, 363, 379, 614]}, "dispersion_cm-1": {"(ζ, 0, 0)": {"ζ = 0": [-15, 0, 0, 0, 41, 45, 51, 54, 61, 63, 67, 78, 95, 102, 106, 106, 113, 121, 126, 132, 154, 161, 183, 201, 205, 249, 249, 250, 258, 273, 279, 287, 303, 368, 381, 614], "ζ = 1/2*": [-17, -5, 8, 33, 37, 45, 46, 47, 59, 65, 65, 84, 89, 99, 101, 105, 113, 127, 132, 134, 153, 160, 182, 199, 206, 245, 249, 252, 255, 274, 276, 289, 303, 368, 381, 614], "ζ = 1": [-20, 4, 7, 31, 35, 45, 51, 53, 60, 64, 69, 74, 90, 96, 98, 100, 115, 131, 134, 147, 147, 158, 181, 198, 206, 234, 249, 254, 265, 266, 274, 290, 304, 368, 381, 614]}, "(0, ζ, 0)": {"ζ = 0": [-15, 0, 0, 0, 41, 45, 51, 54, 61, 63, 67, 78, 95, 102, 106, 106, 113, 121, 126, 132, 154, 161, 183, 201, 205, 249, 249, 250, 258, 273, 279, 287, 303, 368, 381, 614], "ζ = 1/2*": [-81, -49, -40, 41, 47, 49, 52, 56, 70, 72, 85, 99, 101, 108, 117, 129, 137, 146, 166, 171, 175, 182, 199, 211, 232, 250, 252, 278, 287, 293, 296, 311, 323, 327, 375, 582], "ζ = 1": [-20, 4, 7, 31, 35, 45, 51, 53, 60, 64, 69, 74, 90, 96, 98, 100, 115, 131, 134, 147, 147, 158, 181, 198, 206, 234, 249, 254, 265, 266, 274, 290, 304, 368, 381, 614]}, "(0, 0, ζ)": {"ζ = 0": [-15, 0, 0, 0, 41, 45, 51, 54, 61, 63, 67, 78, 95, 102, 106, 106, 113, 121, 126, 132, 154, 161, 183, 201, 205, 249, 249, 250, 258, 273, 279, 287, 303, 368, 381, 614], "ζ = 1/4*": [-23, 20, 28, 40, 45, 46, 55, 57, 60, 60, 70, 79, 85, 94, 100, 111, 112, 120, 126, 147, 153, 163, 184, 198, 206, 245, 246, 256, 259, 274, 276, 285, 305, 365, 380, 614], "ζ = 7/24*": [-23, 23, 33, 42, 46, 46, 54, 56, 57, 64, 71, 79, 83, 92, 101, 111, 113, 119, 126, 150, 153, 164, 184, 197, 206, 243, 246, 256, 261, 273, 277, 284, 305, 365, 379, 614], "ζ = 1/2": [10, 31, 31, 42, 44, 51, 53, 57, 59, 65, 70, 79, 81, 92, 107, 108, 110, 120, 123, 152, 159, 169, 188, 190, 207, 239, 246, 257, 265, 269, 279, 282, 306, 363, 379, 614]}}, "density_of_states": {"bin_width_cm-1": 40, "percent_of_modes": [6, 18, 12, 11, 11, 6, 13, 9, 2, 4, 0, 0, 0, 0, 1, 1], "percent_imaginary": 6.4}, "mean_frequency_cm-1": null, "zero_point_energy_meV_per_atom": null, "vibrational_entropy_J_per_K_mol_atoms": null, "isochoric_heat_capacity_J_per_K_mol_atoms": null}, "ground_state": {"method": "r²SCAN", "program": "our DFT code", "energy_above_hull_meV_per_atom": 47, "magnetic_order": "ferromagnetic", "kind_of_order_is_decided_in_this_method": false}, "notes_on_the_results": {"notes": ["The imaginary modes weren't calculated again with more k-points, although too few can make one where the bands are steep.", "There are imaginary modes at 5 of the 6 wavevectors that were calculated. The lowest calculated mode is 83i cm⁻¹ at q = (1/2, 1/2, 1/2). It has 87% of its kinetic energy on F and 13% on Ag. F moves furthest. So in r²SCAN the crystal would distort at 0 K, but that functional can invent such a mode in a magnetic metal. In our test it gave a stable ferromagnet (hcp Co) a mode of about 250i cm⁻¹ in two codes, where PBEsol has a real one at 266 cm⁻¹.", "The sums over the modes don't count as values, since they need every mode to be real. With every imaginary mode, which is 6.4% of all, taken as a real one of the same size, the sums over the zone give a mean frequency of 171 cm⁻¹, a zero-point energy of 31.8 meV per atom, and at 298 K an entropy of 38.0 and a heat capacity of 23.1 J/(K·mol of atoms). The lowest gap in the spectrum runs from 381 to 580 cm⁻¹.", "It's calculated as a metal, without LO–TO splitting, so if the real crystal has a gap, the top of each band of modes may be too low.", "The forces are those of its calculated ferromagnetic order at 0 K.", "The remaining notes are on the crystal's structure and ground state.", "The crystal's relaxation moved far from the starting structure.", "The magnetic order is undecided, since the lowest states are too close to rank with confidence.", "The ground state's Fermi level lies about 0.3 eV below a gap of about 1.1 eV, with 1 hole between them for every 12 atoms."]}, "run_times": {"this_property": ["Our DFT code, r²SCAN single point, 107 runs (spin-polarised): from 19 s (12 atoms, 384 k-points) to 3.8 min (24 atoms, 192 k-points) on 16 vCPUs, summing to 3.5 h.", "phonopy, phonon spectrum and thermal properties from given force constants (12 atoms): 2 s on 4 vCPUs (AMD EPYC).", "phonopy, phonon density of states from given force constants (12 atoms): 1 s on 4 vCPUs (AMD EPYC).", "phonopy, phonon dispersion from given force constants (12 atoms): 1 s on 4 vCPUs (AMD EPYC).", "Together these used 55 vCPU-hours."]}}